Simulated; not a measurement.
{"material": "amorphous SiO₂/largely crystalline HfO₂ with an oxide layer of Sr", "family": "dipole layers between amorphous silica and largely crystalline hafnia", "design": {"dopant": "Sr", "codopant": null, "share": 50}, "added_cations_1e14_per_cm2": {"Sr": 7.26}, "method": "Learned potentials made this structure. NEP89 quenched the two films, and PET-MAD relaxed them, and then, with every mass set to 25 u, melted the middle of the stack at 5000 K, held it at 3200 K for 4.5 ps, cooled it to 1400 K in 9 ps and then to 100 K, and relaxed it. r²SCAN at 500 eV (PAW, Γ point, dipole correction) then relaxed it for up to 12 steps, towards 0.12 eV/Å. Atoms tagged 0 stayed where the potentials put them, and those tagged 2 moved as one body. The undoped stacks' and crystalline oxides' values were calculated beforehand in the DFT code, with the same PAW files. A threshold shift is the vacuum step of a blank, which is the same stack with a layer of HfO₂, less this stack's.", "check_against_measurements": "This method missed its check: for six elements, differences between mean shifts were 0.32 V off, where 0.25 was allowed and predicting no change gives 0.44. That supports a large change's direction, and not its size. The other quantities are unchecked. Measured with Sr alone, in other stacks: the most negative of five caps of unknown dose (Kirsch et al., Applied Physics Letters, 2008), whose shifts were 0.25 to 0.6 V in size (Sivasubramani et al., VLSI Symposium 2007).", "limits": "There is no silicon channel, gate metal or fixed charge, and the layer was put at the interface by hand. The potentials have no explicit long-range electrostatics. PET-MAD's energies favour large dipoles more than r²SCAN's do, so it probably exaggerates differences between layers. The slab's free faces can set its gap. The melt's height is fixed by an assumed volume for each oxide, which the added thickness mostly repeats.", "note": "This is one small glass. Its step scatters from glass to glass by 0.6 to 1.2 V, depending on the layer, so only the mean of many is a prediction. A state's shares are as the DFT code divides it among the atoms, and another division would give other shares.", "zero_of_the_shifts": "The blank only adds HfO₂ to HfO₂, which should shift nothing, yet its vacuum step lies 0.26 ± 0.05 V from that of the stack with no layer, for an unknown cause. So the zero of these shifts is unsure by about that much, and those from the blank were mostly more negative than the measured ones.", "threshold_shift_of_all_cells_V": {"mean": -1.185, "standard_error": 0.085, "cells": 127, "mean_from_the_stack_with_no_layer": -0.909}, "r2SCAN": {"vacuum_step_hafnia_less_silica_eV": 1.504, "slab_gap_eV": 2.856, "highest_filled_state_shares": {"O": 0.95, "Si": 0.0, "Hf": 0.05, "Sr": 0.0}, "lowest_empty_state_shares": {"O": 0.71, "Si": 0.24, "Hf": 0.0, "Sr": 0.04}, "threshold_shift_V": -2.899, "largest_force_left_eV_per_angstrom": 0.371, "dopants": {"Sr": {"effective_coordination_number": 4.82, "oxygen_bond_angstrom": 2.535, "share_of_its_oxygens_on_Si": 0.69, "share_of_its_oxygens_on_Hf": 0.59}}, "Si_O_Si_bridges": 39, "oxygens_on_one_Si": 20, "O_O_bonds": 0}, "structure_from_the_learned_potentials": {"cell_angstrom": [10.5, 10.5, 29.0], "elements": "O O Si O Si O O O O O Si Si O O O O O O O Si O O Si O O O O O Si O O O O Si O Si O Si O O Si O O O Si O O O Si O Si Si Si Si Si O O O O O O O O O Si Si Si Si O Si O Si O O O Hf O O O O O O O Hf Hf O O O O O Hf Hf O O O O O O Hf Hf O O Hf O Hf O O Hf Hf O Hf Hf O O Hf O Hf O O Hf O O O O O O Hf O Hf O O Hf O O O Hf O Hf Hf O O Hf Hf O Sr O Sr O Sr Sr Sr O Sr Sr Sr O O O O O", "tags": "1110110010000111110001001100101010111010100110110100000000110000011111112122121211122221112122111121111112211221122212222121222211221112112221121111111111111111", "positions_angstrom": [[6.272, 5.245, 17.821], [10.196, 4.638, 9.487], [1.236, 0.705, 9.294], [2.556, 7.418, 8.707], [2.3, 4.746, 11.356], [8.415, 1.897, 13.475], [2.048, 0.667, 7.88], [3.734, 3.728, 5.947], [1.215, 9.632, 9.795], [0.396, 8.59, 7.663], [4.088, 7.032, 8.357], [5.14, 9.681, 6.828], [4.251, 5.845, 7.27], [9.934, 7.628, 13.532], [4.656, 8.098, 11.918], [1.606, 6.395, 18.118], [0.281, 7.254, 9.976], [0.769, 5.297, 11.757], [7.866, 5.01, 7.558], [4.957, 4.532, 6.631], [5.914, 10.472, 8.03], [8.25, 10.446, 9.331], [1.022, 4.642, 8.52], [4.654, 8.32, 7.567], [8.103, 4.134, 12.256], [6.408, 9.004, 10.249], [7.579, 8.41, 7.858], [7.849, 2.363, 8.297], [0.052, 7.01, 18.57], [9.134, 9.117, 5.786], [2.698, 3.39, 12.081], [1.551, 3.405, 7.609], [7.025, 4.362, 9.891], [1.189, 8.236, 9.011], [6.117, 2.446, 12.0], [10.247, 5.851, 10.602], [0.117, 10.051, 12.749], [7.139, 3.821, 8.377], [3.442, 5.844, 11.716], [9.204, 5.132, 5.415], [3.263, 4.405, 16.35], [6.347, 9.361, 5.752], [3.873, 10.435, 6.155], [2.23, 4.756, 9.659], [5.578, 9.452, 11.699], [7.524, 7.031, 5.671], [6.162, 5.939, 11.835], [10.277, 1.36, 8.912], [2.306, 0.413, 6.297], [1.887, 1.561, 10.429], [7.704, 5.474, 6.009], [7.001, 9.549, 8.853], [0.225, 5.644, 5.802], [2.143, 3.384, 6.067], [7.676, 8.526, 6.233], [5.615, 3.677, 7.848], [6.231, 4.824, 5.603], [2.024, 1.841, 5.563], [4.901, 6.633, 9.673], [8.622, 1.976, 10.903], [0.423, 7.21, 5.346], [0.58, 5.734, 7.396], [1.295, 9.807, 5.631], [1.266, 4.502, 5.238], [0.193, 8.676, 6.071], [4.769, 6.639, 11.298], [7.452, 5.167, 11.23], [8.752, 1.486, 9.363], [8.695, 6.224, 10.978], [7.685, 2.531, 12.196], [4.609, 0.194, 11.511], [10.466, 9.075, 14.023], [9.215, 6.992, 21.928], [7.767, 3.074, 19.675], [7.465, 9.745, 23.701], [5.718, 8.456, 23.321], [6.252, 7.974, 19.189], [2.219, 4.472, 21.738], [4.546, 0.366, 15.469], [3.969, 2.062, 23.76], [0.349, 5.924, 20.092], [3.697, 5.814, 15.709], [6.721, 9.522, 12.813], [9.221, 3.213, 23.326], [0.466, 0.628, 22.227], [5.723, 4.464, 21.741], [0.471, 2.062, 23.755], [5.665, 2.593, 18.526], [3.921, 0.537, 20.183], [9.314, 2.566, 17.574], [9.216, 8.457, 23.32], [7.481, 6.831, 18.202], [3.962, 9.746, 23.696], [7.466, 7.304, 23.748], [1.698, 3.986, 16.106], [1.177, 8.99, 15.134], [3.588, 9.089, 18.616], [8.407, 4.378, 15.202], [7.467, 5.873, 22.221], [8.693, 2.516, 15.451], [0.149, 2.052, 15.315], [2.861, 1.612, 17.953], [5.371, 9.65, 19.546], [8.77, 10.289, 17.83], [2.204, 10.43, 19.217], [3.964, 7.306, 23.747], [3.967, 4.502, 23.693], [0.909, 2.39, 17.217], [10.304, 9.49, 16.71], [0.462, 9.748, 23.692], [3.965, 5.875, 22.221], [9.367, 9.673, 19.697], [7.506, 5.555, 20.08], [7.471, 2.06, 23.762], [3.967, 0.628, 22.233], [0.468, 4.503, 23.689], [5.851, 4.353, 19.524], [5.721, 9.715, 21.743], [2.218, 6.995, 21.923], [5.721, 3.21, 23.328], [2.22, 1.742, 21.939], [7.044, 1.735, 16.279], [5.716, 6.989, 21.931], [0.382, 0.489, 20.122], [2.214, 9.718, 21.738], [9.219, 4.467, 21.738], [2.22, 3.214, 23.324], [5.72, 1.739, 21.946], [4.618, 1.586, 17.021], [0.8, 3.505, 19.044], [9.218, 1.743, 21.942], [7.468, 0.625, 22.234], [4.093, 5.452, 20.126], [7.507, 0.254, 20.044], [9.397, 5.599, 18.078], [2.216, 8.458, 23.317], [1.007, 0.356, 17.454], [7.495, 1.549, 18.348], [0.466, 5.877, 22.216], [7.471, 4.501, 23.696], [9.211, 9.718, 21.741], [9.368, 4.261, 19.547], [2.234, 4.988, 19.426], [0.467, 7.307, 23.743], [0.477, 1.851, 12.664], [7.098, 7.433, 16.353], [4.208, 2.124, 10.25], [4.29, 3.229, 15.731], [4.41, 1.779, 13.606], [6.809, 9.691, 15.475], [10.289, 5.831, 15.298], [10.204, 7.543, 16.95], [8.787, 8.806, 11.685], [2.948, 7.901, 16.65], [6.182, 5.407, 15.442], [9.091, 7.733, 19.26], [3.441, 4.31, 17.967], [9.261, 9.75, 15.011], [0.692, 8.74, 18.864], [5.893, 0.133, 17.908]]}, "structure_after_r2SCAN": {"cell_angstrom": [10.5, 10.5, 29.0], "elements": "O O Si O Si O O O O O Si Si O O O O O O O Si O O Si O O O O O Si O O O O Si O Si O Si O O Si O O O Si O O O Si O Si Si Si Si Si O O O O O O O O O Si Si Si Si O Si O Si O O O Hf O O O O O O O Hf Hf O O O O O Hf Hf O O O O O O Hf Hf O O Hf O Hf O O Hf Hf O Hf Hf O O Hf O Hf O O Hf O O O O O O Hf O Hf O O Hf O O O Hf O Hf Hf O O Hf Hf O Sr O Sr O Sr Sr Sr O Sr Sr Sr O O O O O", "tags": "1110110010000111110001001100101010111010100110110100000000110000011111112122121211122221112122111121111112211221122212222121222211221112112221121111111111111111", "positions_angstrom": [[7.027, 5.71, 17.239], [10.197, 4.643, 9.486], [1.27, 0.694, 9.313], [2.556, 7.418, 8.707], [2.321, 4.82, 11.307], [8.585, 2.034, 13.445], [2.048, 0.667, 7.88], [3.734, 3.728, 5.947], [1.368, 9.623, 9.754], [0.396, 8.59, 7.663], [4.088, 7.032, 8.357], [5.14, 9.681, 6.828], [4.251, 5.845, 7.27], [10.669, 7.882, 13.006], [4.651, 8.179, 11.927], [2.321, 6.987, 17.548], [0.26, 7.252, 9.925], [0.772, 5.276, 11.724], [7.866, 5.01, 7.558], [4.957, 4.532, 6.631], [5.914, 10.472, 8.03], [8.212, 10.471, 9.367], [1.022, 4.642, 8.52], [4.654, 8.32, 7.567], [7.953, 4.186, 12.281], [6.4, 8.964, 10.22], [7.579, 8.41, 7.858], [7.849, 2.363, 8.297], [0.826, 7.706, 18.062], [9.134, 9.117, 5.786], [2.781, 3.465, 11.982], [1.551, 3.405, 7.609], [6.984, 4.402, 9.873], [1.189, 8.236, 9.011], [6.159, 2.33, 11.971], [10.244, 5.877, 10.601], [0.133, 10.303, 11.944], [7.139, 3.821, 8.377], [3.393, 5.968, 11.68], [9.204, 5.132, 5.415], [3.737, 4.816, 15.767], [6.347, 9.361, 5.752], [3.873, 10.435, 6.155], [2.243, 4.812, 9.617], [5.544, 9.531, 11.619], [7.524, 7.031, 5.671], [6.145, 6.023, 11.818], [10.286, 1.306, 8.912], [2.306, 0.413, 6.297], [1.952, 1.657, 10.336], [7.704, 5.474, 6.009], [7.001, 9.549, 8.853], [0.225, 5.644, 5.802], [2.143, 3.384, 6.067], [7.676, 8.526, 6.233], [5.615, 3.677, 7.848], [6.231, 4.824, 5.603], [2.024, 1.841, 5.563], [4.904, 6.653, 9.672], [8.648, 2.103, 10.864], [0.423, 7.21, 5.346], [0.58, 5.734, 7.396], [1.295, 9.807, 5.631], [1.266, 4.502, 5.238], [0.193, 8.676, 6.071], [4.745, 6.727, 11.3], [7.408, 5.212, 11.208], [8.769, 1.493, 9.377], [8.687, 6.23, 10.981], [7.708, 2.55, 12.205], [4.568, 0.225, 11.286], [10.953, 9.443, 13.277], [9.94, 7.635, 21.335], [8.391, 3.737, 19.275], [8.19, 10.387, 23.108], [6.443, 9.098, 22.729], [6.99, 8.542, 18.471], [2.944, 5.115, 21.145], [4.968, 0.743, 15.379], [4.694, 2.705, 23.167], [1.024, 6.532, 19.495], [4.06, 6.222, 15.062], [6.675, 9.703, 12.733], [9.946, 3.856, 22.733], [1.192, 1.271, 21.634], [6.448, 5.106, 21.148], [1.196, 2.705, 23.162], [6.218, 3.159, 18.269], [4.652, 1.053, 19.61], [9.894, 3.236, 17.228], [9.941, 9.099, 22.727], [8.202, 7.355, 17.537], [4.687, 10.389, 23.103], [8.191, 7.947, 23.155], [2.19, 4.215, 15.63], [1.747, 9.903, 14.173], [4.301, 9.53, 18.114], [9.189, 4.841, 14.688], [8.192, 6.516, 21.628], [9.219, 3.043, 15.222], [0.511, 2.057, 15.11], [3.432, 2.22, 17.65], [6.055, 10.135, 19.012], [9.48, 10.967, 17.196], [2.904, 10.829, 18.818], [4.689, 7.949, 23.154], [4.692, 5.144, 23.1], [1.543, 2.766, 16.961], [10.904, 10.333, 15.872], [1.188, 10.39, 23.099], [4.69, 6.518, 21.628], [10.097, 10.27, 19.094], [8.256, 6.215, 19.458], [8.196, 2.703, 23.17], [4.693, 1.271, 21.641], [1.194, 5.146, 23.096], [6.551, 4.987, 19.027], [6.446, 10.357, 21.15], [2.943, 7.637, 21.331], [6.446, 3.853, 22.735], [2.945, 2.385, 21.346], [7.472, 2.576, 15.996], [6.442, 7.631, 21.338], [1.07, 1.164, 19.471], [2.94, 10.361, 21.145], [9.944, 5.11, 21.145], [2.945, 3.857, 22.731], [6.445, 2.382, 21.353], [5.2, 2.206, 16.721], [1.455, 4.099, 18.566], [9.943, 2.386, 21.349], [8.194, 1.268, 21.642], [4.792, 6.08, 19.514], [8.264, 0.834, 19.506], [10.159, 6.268, 17.421], [2.941, 9.101, 22.724], [1.849, 0.671, 16.941], [8.08, 2.209, 18.009], [1.191, 6.52, 21.623], [8.197, 5.143, 23.103], [9.936, 10.36, 21.148], [10.024, 4.918, 18.965], [2.92, 5.584, 18.87], [1.192, 7.95, 23.15], [0.571, 2.033, 12.43], [7.765, 7.841, 15.665], [4.259, 2.234, 10.19], [4.774, 3.622, 15.213], [4.254, 1.764, 13.469], [7.32, 10.214, 15.193], [11.0, 6.372, 14.997], [11.204, 8.438, 16.413], [8.7, 8.834, 11.768], [3.513, 8.555, 16.054], [6.751, 5.75, 14.915], [9.772, 8.385, 18.534], [4.028, 4.832, 17.366], [9.683, 9.945, 14.283], [1.461, 9.187, 18.759], [6.579, 0.756, 17.482]]}, "run_times": ["melt and quench of 2 cells with the learned potential PET-MAD, 64 runs (160 atoms): 2,060 to 5,392 s each on 4 vCPUs (AMD EPYC, Intel Xeon).", "r²SCAN relaxation, 127 runs (160 atoms): 83 to 706 s each on 16 vCPUs (AMD EPYC, Intel Xeon).", "HSE06 single point, 4 runs (160 atoms): 406 to 810 s each on 16 vCPUs (AMD EPYC, Intel Xeon)."]}